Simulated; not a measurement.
{"formula": "GeO2", "space_group": "P3_121", "property": "a dopant's or impurity's charge states, levels and formation energy", "of": {"defect": "interstitial Na"}, "series": ["Guests between the atoms in GeO2 (P3_121)", "Na between the atoms in different crystals"], "results": {"r²SCAN": {"method": {"name": "r²SCAN supercell at one k-point, searched from several starting structures in PBEsol, corrected for its size, and set against HSE06's band edges, with the energies of the states that are stable or nearly so from a larger supercell of 162 atoms", "program": "VASP 6.6.1 for the supercells and the alignment of the band edges, and our DFT code for the host's permittivities, gap in HSE06 and competing phases, with our own scripts for the search, the relaxations and the size correction", "known_error": "As it's run here, against 10 measured levels of interstitials (all in Si or Ge), this method was 0.08 eV off on average, or 7% of the gap (18% at worst), where guessing mid-gap is 27% off. Any that it didn't find in the gap (2) count as at its edge. That passed our mark. The tests of the method as it's run here weren't blind: the calculation, and our rules for which values count, were refined after results on those cases had been seen, though nothing was fitted to them. Formation energies were checked only for 8 interstitial 3d metals in Si, and were 0.43 eV (16%) from measured ones on average, and mostly too low.", "formation_energies": "They are VASP's, all raised by 0.03 eV, which is our DFT code's difference from it on single points at a charge of +1, each with its own elements. That is because VASP's PAW files here are lighter. At a charge of 0 the shifted energy still lies about 0.15 eV below our DFT code's."}, "values": {"host_band_gap_in_HSE06_eV": 5.49, "stable_charges": [1, 0], "further_charges_may_be_stable": true, "transition_levels": [{"charges": "+1/0", "above_valence_band_eV": null, "below_conduction_band_eV": null}], "formation_energy_with_fermi_level_at_valence_band_top_eV": {"+1": -3.23, "0": null}, "formation_energy_with_fermi_level_in_mid_gap_eV": -0.49, "growth_for_these_energies": {"favours_the_defect": "most", "chemical_potentials_from_elements_at_0_K_eV": {"Na": -2.09}, "in_equilibrium_with": ["elemental Ge", "solid Na₄Ge₅O₁₂ from OQMD"]}, "unpaired_electrons": {"+1": 0, "0": 1}}, "bader_charges": {"method": "Bader's partition of r²SCAN's density in our DFT code, on VASP's structures and spins, in units of e. They are usually much smaller than formal charges.", "by_the_cell's_charge": {"+1": {"guest": 0.87, "nearest_neighbours": [{"element": "O", "count": 6, "mean_charge": -1.29, "in_the_perfect_crystal": -1.27}]}}}, "second_code": {"method": "Our DFT code repeated the stable states in r²SCAN as single points on VASP's structures and spins, with its own PAW files and its own energies of the elements. It then searched each for a lower electronic state, with the spin free and the atoms held. The structures, the band edges, any change in a larger supercell and any hydrogen-like estimate are taken from the first calculation, so those aren't checked. For a localised carrier only the closed shell at its structure was repeated, since its energy is taken from that.", "formation_energy_from_the_elements_in_mid_gap": {"VASP_eV": -2.61, "dft_eV": -2.58, "difference_as_percent": 1.2}, "search_by_charge": {"+1": "It found no state more than 0.05 eV lower."}}}, "HSE06": {"method": {"name": "HSE06 supercell at one k-point, with the atoms relaxed from where r²SCAN left them after a search in PBEsol, and corrected for its size, with r²SCAN's changes of energy in a larger supercell of 162 atoms", "program": "Our DFT code, after the semilocal runs in VASP 6.6.1, with our own scripts for the search, the relaxations and the size correction", "known_error": "As it's run here, against 9 measured levels of interstitials (all in Si or Ge), this method was 0.13 eV off on average, or 12% of the gap (28% at worst), where guessing mid-gap is 26% off. Any that it didn't find in the gap (2) count as at its edge. That missed our pass mark, since it lacked over a fifth of the levels. It gave no value for 1 more. The tests of the method as it's run here weren't blind: the calculation, and our rules for which values count, were refined after results on those cases had been seen, though nothing was fitted to them."}, "values": {"host_band_gap_eV": 5.59, "stable_charges": [1, 0], "further_charges_may_be_stable": true, "transition_levels": [{"charges": "+1/0", "above_valence_band_eV": null, "below_conduction_band_eV": null}]}}, "DD-RSH-CAM": {"method": {"name": "DD-RSH-CAM supercell at one k-point, with the atoms relaxed from where r²SCAN left them after a search in PBEsol, and corrected for its size, with r²SCAN's changes of energy in a larger supercell of 162 atoms", "program": "Our DFT code, after the semilocal runs in VASP 6.6.1, with our own scripts for the search, the relaxations and the size correction", "known_error": "As it's run here, against 9 measured levels of interstitials (all in Si or Ge), this method was 0.23 eV off on average, or 20% of the gap (54% at worst), and mostly too high, where guessing mid-gap is 26% off. Any that it didn't find in the gap (2) count as at its edge. That missed our pass mark, since it lacked over a fifth of the levels. It gave no value for 1 more. The tests of the method as it's run here weren't blind: the calculation, and our rules for which values count, were refined after results on those cases had been seen, though nothing was fitted to them."}, "values": {"host_band_gap_eV": 8.38, "stable_charges": [1, 0], "further_charges_may_be_stable": true, "transition_levels": [{"charges": "+1/0", "above_valence_band_eV": 8.09, "below_conduction_band_eV": 0.29}], "capture_of_a_carrier": {"charge_before": 0, "captures": "hole", "zero_phonon_line_eV": 8.09, "relaxation_energy_eV": 2.31, "mean_phonon_energy_meV": 63, "huang_rhys_factor": 36.6, "classical_barrier_to_nonradiative_capture_eV": 3.63, "emission_peak_if_radiative_eV": 5.78, "emission_width_at_300_K_eV": 0.98}}}}, "agreement": "The functionals r²SCAN, HSE06 and DD-RSH-CAM agree that this defect can turn positive (a donor level), and that it is stable at a charge of +1 and 0. A level counts here however deep it is, and needn't dope the crystal. Further charges may be stable in each. No level has a value in two of them. Levels that aren't settled in r²SCAN and HSE06 are left out of this comparison, and may differ more. These results aren't independent: the hybrids start from r²SCAN's structures and spins, or from each other's, and try no other charge, and r²SCAN takes HSE06's band edges.", "formation_energy_from_the_elements_in_mid_gap": {"about": "The guest comes from its element at 0 K, and any atom that it replaces returns to its own, so no compound limits their chemical potentials. The Fermi level is in the middle of HSE06's gap, and each method has its own lowest charge there. The elements have r²SCAN's structures and magnetic orders in each method, but for weak moments and moves worth under 0.05 eV, and any change that r²SCAN found in a larger supercell is added in each. Unless it's noted otherwise, the r²SCAN and rev-vdW-DF2 values are VASP's, shifted by our DFT code's difference from it on single points in r²SCAN. The HSE06 value comes from the same code and supercells as its levels, with no dispersion forces. The rev-vdW-DF2 value comes from single points in VASP on r²SCAN's structures and spins, at each charge within 0.5 eV of the lowest in r²SCAN. HSE06's and rev-vdW-DF2's formation energies haven't been checked against measurements.", "r²SCAN": {"program": "VASP, shifted towards our DFT code", "charge": 1, "energy_eV": -2.58}, "HSE06": {"program": "our DFT code", "charge": 1, "energy_eV": -2.29, "by_charge_with_fermi_level_at_valence_band_top_eV": {"+1": -5.09}}, "rev-vdW-DF2": {"program": "VASP, shifted towards our DFT code", "charge": 1, "energy_eV": -2.47}, "agreement": {"on_the_sign": "they agree", "spread_eV": 0.29, "spread_as_percent_of_the_mean_size": 12}}, "explaining_quantities": {"about": "These are for the first supercell, and the charges that came out stable, except those whose energy is only an estimate. Each functional relaxes from the last one's structure, and stops once it's predicted to gain under 8 meV more (16 in r²SCAN, after its first step), so distances may be a few hundredths of an Å off its own minimum, or still the last one's. One k-point can split bonds that should be equal, by as much as 6% for a soft centre in a narrow gap, and so a splitting of that size doesn't show a real distortion. A guest's move off its site may be false too. Orbitals are Kohn–Sham ones at the supercell's one k-point, which misses the band edges, and count from that functional's own valence-band top with no correction for the cell's charge, so they aren't transition levels. The nearest atoms needn't all be bonded.", "host_band_edges_on_r²SCAN's_structure_with_the_mean_potentials_aligned": {"r²SCAN": {"valence_band_top_eV": 0.0, "conduction_band_bottom_eV": 4.24}, "HSE06": {"valence_band_top_eV": -0.88, "conduction_band_bottom_eV": 4.61}}, "host_static_permittivity_in_r²SCAN_principal_values": [5.9, 5.9, 6.0], "r²SCAN": {"moments_and_shares": "within VASP's atomic spheres", "by_charge": {"+1": {"no_atom_moved_in_this_functional": true, "nearest_atoms_Å": {"O": [2.16, 2.16, 2.35, 2.35, 2.53, 2.54]}, "largest_move_of_a_host_atom_Å": 0.32, "the_cell's_moment_μB": 0, "highest_filled_orbital": {"eV": 0.01, "percent_on_the_guest": 0}, "lowest_empty_orbital": {"eV": 4.43, "percent_on_the_guest": 0}}, "0": {"is_settled": false, "nearest_atoms_Å": {"O": [2.16, 2.22, 2.32, 2.35, 2.45, 2.69]}, "largest_move_of_a_host_atom_Å": 0.45, "percent_of_the_trapped_carrier_on_the_guest": 0}}}, "HSE06": {"moments_and_shares": "Hirshfeld's and Voronoi's, in our DFT code", "by_charge": {"+1": {"nearest_atoms_Å": {"O": [2.17, 2.17, 2.37, 2.38, 2.51, 2.52]}, "largest_move_of_a_host_atom_Å": 0.3, "the_cell's_moment_μB": 0, "highest_filled_orbital": {"eV": -0.05, "percent_on_the_guest": 0}, "lowest_empty_orbital": {"eV": 5.98, "percent_on_the_guest": 1}}}}, "DD-RSH-CAM": {"moments_and_shares": "Hirshfeld's and Voronoi's, in our DFT code", "by_charge": {"+1": {"nearest_atoms_Å": {"O": [2.16, 2.16, 2.38, 2.38, 2.48, 2.48]}, "largest_move_of_a_host_atom_Å": 0.25, "the_cell's_moment_μB": 0, "highest_filled_orbital": {"eV": -0.07, "percent_on_the_guest": 0}, "lowest_empty_orbital": {"eV": 8.8, "percent_on_the_guest": 1}}, "0": {"nearest_atoms_Å": {"O": [2.16, 2.23, 2.25, 2.4, 2.5, 2.6]}, "largest_move_of_a_host_atom_Å": 0.5, "the_cell's_moment_μB": 1, "moment_on_the_guest_μB": 0.0, "highest_filled_orbital": {"eV": 5.52, "percent_on_the_guest": 0}, "lowest_empty_orbital": {"eV": 8.73, "percent_on_the_guest": 1}}}}}, "structure": {"host": {"relaxed_in": "r²SCAN", "relaxed_by": "our DFT code", "cell": {"a": 4.988, "c": 5.674}, "sites": [["Ge", "3a", 0.4511, 0, "1/3"], ["O", "6c", 0.093, 0.6968, 0.4232]], "starting_structure": "a measured one from the Crystallography Open Database"}, "defect_in_r²SCAN": {"supercell_vectors_Å": [[-4.988, -8.639, 0.0], [-9.975, 0.0, 0.0], [0.0, 0.0, -11.349]], "the_16_nearest_atoms_from_the_guest_by_charge_Å": {"+1": [["O", -1.38, -1.6, -0.44], ["O", 2.08, 0.39, 0.44], ["O", -0.57, 1.81, 1.38], ["O", -1.29, 1.4, -1.38], ["O", 1.16, 0.62, -2.17], ["O", -1.12, -0.69, 2.17], ["Ge", -2.37, -1.16, 0.98], ["Ge", 2.19, 1.47, -0.98], ["Ge", -0.44, 0.9, -2.88], ["Ge", -0.56, 0.84, 2.88], ["O", 1.06, -2.7, -1.42], ["O", 1.81, -2.28, 1.42], ["Ge", 2.98, -1.04, 0.96], ["Ge", -0.59, -3.11, -0.96], ["O", 1.43, 2.96, -0.44], ["O", -3.28, 0.24, 0.44]], "0, not settled": [["O", -1.5, -1.52, -0.33], ["O", 2.03, 0.55, 0.7], ["O", 1.21, 0.53, -1.91], ["O", -1.28, 1.51, -1.27], ["O", -0.61, 1.88, 1.45], ["O", -1.23, -0.6, 2.31], ["Ge", 2.16, 1.52, -0.81], ["Ge", -2.46, -1.02, 1.09], ["O", 0.9, -2.59, -1.3], ["Ge", -0.36, 1.13, -2.86], ["O", 1.72, -2.13, 1.56], ["Ge", -0.63, 0.94, 2.96], ["Ge", -0.75, -3.02, -0.88], ["Ge", 2.92, -0.9, 1.15], ["O", 1.42, 3.06, -0.33], ["O", -3.34, 0.39, 0.54]]}}}, "notes": {"on all the methods": ["Charges from +1 to −1 were calculated, in a supercell of 72 atoms whose images lie 10.0 Å apart. There, at one mean-value k-point, away from Γ, VASP relaxed 26 defect structures with PBEsol, and then, with r²SCAN, the best at each charge that the defect held. A relaxation stops, often at its first step in the second functional, once it is predicted to gain under 4 meV more in the first or 8 meV in the second (16 after its first step), and that gain is counted. One that runs out of steps may have up to 50 meV left. The size correction (after Kumagai and Oba) uses a static permittivity of 5.9 to 6.0 by axis. Of the structures in PBEsol, 12 began from random places, at a charge of +1. Where PBEsol left other forms near the best there, the lowest few were relaxed in r²SCAN too. That stage found no clearly lower state that is counted.", "Only its likeliest places and some random ones were calculated, so a lower one may have been missed.", "A guest that takes a host atom's site, and leaves that atom between the others, can count as this defect too, but the search often misses such forms. The values aren't compared with those of the two as separate defects, which may cost less.", "Only the nearest neighbours are listed, so longer bonds may be left out.", "Every value leaves out spin–orbit coupling, which in r²SCAN hardly changes the host's gap.", "The host was relaxed with its symmetry kept. On a coarser k-mesh that both codes took, VASP's gap with the supercell's PAW files differs from our DFT code's in HSE06 by −0.032 eV (−0.6%), and in DD-RSH-CAM by −0.039 eV (−0.5%).", "DD-RSH-CAM's share of exact exchange comes from the electronic permittivity in r²SCAN, and wasn't made self-consistent. Fitted to the screening in the random-phase approximation on r²SCAN's bands, its inverse range is 1.37 Å⁻¹.", "The search can still miss a lower structure. In 91 settled defects of a random sample, twelve further random starting structures at each charge that they held lowered the least energy at some Fermi level by over 0.1 eV in 11, in r²SCAN's first supercell. The median of those falls was 0.4 eV (17% of the gap), and the largest 1.9 eV. Counting unstable charges too, 27 of 424 states fell by over 0.1 eV. This record's values include no such further random structures.", "To scale any error here, 0.1 eV is 1.8% of this crystal's gap in HSE06. The tests and other runs of ours that the methods' notes cite mostly used earlier builds of the programs."], "on r²SCAN": ["Aligned by the mean electrostatic potential, HSE06's valence-band top lies 0.88 eV below r²SCAN's, and its conduction-band bottom 0.37 eV above r²SCAN's, whose gap is 4.24 eV with the supercell's settings. Unless it is said below, a deep level stays put while those edges move, so its depth changes by that edge's shift.", "With r²SCAN, VASP also relaxed the states that are stable or nearly so in a larger supercell, of 162 atoms whose images lie 14.3 Å apart, and corrected them likewise. That changed their energies by −0.03 eV at +1 and +0.01 eV at 0 with the electron trapped. The results include those changes, while the structures and the relaxation that follows a capture are the first cell's. Any other charge takes the change of the nearest one that was repeated without a trapped carrier. Counting from the valence-band top, the first cell alone gave (+1/0) at 5.09 eV. Not all of that is settled.", "It isn't known whether the defect can turn negative.", "At a charge of +1, it has 6 O at 2.16 to 2.54 Å. At a charge of 0 the defect has the localised electron. 35% of its orbital is on one Ge, with 36% in all on two O nearby. The Ge's 4 bonds to O, of 1.75 to 1.79 Å, lengthen by between 0.07 and 0.17 Å. At one O, the angle between its two bonds closes from 128° to 108°.", "From its element at 0 K, whatever else that would form, it costs 2.09 eV less.", "The following capture's numbers are only for information, and aren't settled, since the energy of one of its two charges isn't. At a charge of 0 the defect can capture a hole from the valence-band top, which frees 5.13 eV. The atoms then move, by 4.5 amu^½ Å in mass-weighted distance, and give 1.64 eV to phonons, so the emission peaks at 3.49 eV. Of that relaxation, 0.30 eV is the correction for the cell's size, mostly for the ions' polarisation beyond it. The motion and its forces are only those within the cell. By the forces that set off that motion, the phonons' mean energy is 62 meV, and so the Huang–Rhys factor is 26. That makes the band 0.75 eV wide at half its height in the cold, and 0.82 eV at 300 K. The two states' parabolas cross 1.9 eV up, which is the classical barrier to capture without light. Any error in HSE06's gap passes into these energies.", "At a charge of 0 the electron is loosely trapped. In our tests such ones came out up to 1.1 eV deeper than in HSE06, so that charge's energy and levels aren't settled.", "These numbers aren't settled, and are only for information. With the Fermi level at the valence-band top, the formation energy came out at 1.90 eV at a charge of 0. A localised carrier's energy is from an orbital of the distorted cell without it, and moves with its band edge from r²SCAN to HSE06. Counted from the valence-band top, the runs put the level (+1/0) at 5.13 eV.", "O₂ is taken as no richer than at 1000 K and 1 bar, and all else is at 0 K. With the Fermi level less than 3.23 eV above the valence-band top its energy is below zero, so it would form until it had pushed the Fermi level back.", "HSE06 often makes so wide a gap too narrow, by a few tenths of an eV or, in the widest, by over 2 eV, so levels may lie further from one edge or both than is given, and one just inside the true gap may be missed. The edges' error also passes into the formation energies of charged states, and of those with a shallow or localised carrier.", "The chemical potentials rest on energies at 0 K in r²SCAN, by our DFT code, of the elements, the host and any competing phases, each relaxed within its symmetry and searched for lower magnetic states in small cells. Those phases were picked from lists of known and predicted crystals by earlier calculations and learned potentials' estimates, so one may have been missed. Unmeasured cells that seem to be only the host with a little of the guest weren't counted.", "The potentials depend on a compound of which our lists have no measured structure. If it isn't really so stable, the defect would usually cost less.", "By these energies, which may misrank them, this crystal lies at least 57 meV per atom above another form of its formula. Competing phases that are at least four fifths that formula were raised by as much for that part of their atoms, or that difference would count many times over."], "on HSE06": ["Our DFT code then relaxed the perfect cell and two of the defect's structures in HSE06, on the same lattice. The perfect cell's atoms moved by up to 0.06 Å, which gained 0.86 eV, and the defect's structures were given the same moves beforehand. The valence-band top and the gap of 5.58 eV are HSE06's by our DFT code for the crystal's own cell, whose atoms were relaxed likewise, but on a k-mesh and with its symmetry kept. That widened the gap by 0.10 eV.", "At each structure's end our DFT code searched for a lower electronic state, with the net spin free. The atoms were held in that search, so it can miss a state that is lower only once they have moved. For the states that count it found none more than 0.03 eV lower.", "With r²SCAN, VASP also relaxed the states that are stable or nearly so in a larger supercell, of 162 atoms whose images lie 14.3 Å apart, and corrected them likewise. That changed their energies by −0.03 eV at +1 and +0.01 eV at 0. HSE06 wasn't run in that cell, and its energies at those charges are given the same changes. Any other charge takes the change of the nearest one that was repeated without a trapped carrier. Where its own electron is spread and not trapped, that state takes the change of the one without it.", "As the Fermi level rises through the gap, the defect's charge goes from +1 to 0. (+1/0) isn't settled: at a charge of 0, the study in r²SCAN, with self-interaction taken out, traps its electron, and the hybrid binds it less than that study does, and by under 0.6 eV if at all, starting from a structure from that study. It isn't known whether the defect can turn negative.", "Counting from the valence-band top, the study from r²SCAN's energies, in HSE06's gap of 5.49 eV on r²SCAN's structure, has (+1/0) at 5.13 eV. That study's energy at a charge of 0 isn't plain r²SCAN's, whose self-interaction tends to spread a carrier. The trapped electron's energy is taken from its orbital, as calculated in the same structure without that carrier. Not all of that study's levels are settled.", "At a charge of +1, it has 6 O at 2.17 to 2.52 Å.", "The defect's own relaxation in HSE06 gained 0.04 eV at +1. With self-interaction taken out, the study in r²SCAN traps an electron 0.35 eV from the conduction-band bottom, at a charge of 0. Methods can differ by half an eV or more on such a carrier, even on one structure.", "These further numbers aren't settled. A state at a charge of 0 isn't counted, since a carrier is bound less than in r²SCAN with its self-interaction taken out. If it is counted, then by HSE06's own states, at +1 and 0, (+1/0) lies 0.35 eV inside the conduction band.", "No starting structure put a second electron into the first one's distortion, so a state with two may lie lower than any here, which would deepen its level or add one.", "HSE06 often makes so wide a gap too narrow, by a few tenths of an eV or, in the widest, by over 2 eV, so levels may lie further from one edge or both than is given, and one just inside the true gap may be missed."], "on DD-RSH-CAM": ["Our DFT code then relaxed the perfect cell and two of the defect's structures in DD-RSH-CAM, on the same lattice. The perfect cell's atoms moved by up to 0.12 Å, which gained 3.44 eV, and the defect's structures were given the same moves beforehand. The valence-band top and the gap of 8.38 eV are DD-RSH-CAM's by our DFT code for the crystal's own cell, whose atoms were relaxed likewise, but on a k-mesh and with its symmetry kept. That widened the gap by 0.43 eV. DD-RSH-CAM's share of exact exchange falls from 100% at short range to 34% at long range, which is the inverse of the crystal's electronic permittivity, and is half way between at 0.3 Å.", "At each structure's end our DFT code searched for a lower electronic state, with the net spin free. The atoms were held in that search, so it can miss a state that is lower only once they have moved. For the states that count it found none more than 0.03 eV lower.", "With r²SCAN, VASP also relaxed the states that are stable or nearly so in a larger supercell, of 162 atoms whose images lie 14.3 Å apart, and corrected them likewise. That changed their energies by −0.03 eV at +1 and +0.01 eV at 0. DD-RSH-CAM wasn't run in that cell, and its energies at those charges are given the same changes. Any other charge takes the change of the nearest one that was repeated without a trapped carrier. Where its own electron is spread and not trapped, that state takes the change of the one without it.", "As the Fermi level rises through the gap, the defect's charge goes from +1 to 0. (+1/0) lies 8.09 eV above the valence-band top and 0.29 eV below the conduction-band bottom. No negative state was found to be stable in the gap (but no starting structure put a second electron into the first one's distortion).", "Counting from the valence-band top, the study from r²SCAN's energies, in HSE06's gap of 5.5 eV, has (+1/0) at 5.13 eV. That puts (+1/0) 0.35 eV below HSE06's conduction-band bottom. That study's energy at a charge of 0 isn't plain r²SCAN's, whose self-interaction tends to spread a carrier. The trapped electron's energy is taken from its orbital, as calculated in the same structure without that carrier. Not all of that study's levels are settled.", "At a charge of +1, it has 6 O at 2.16 to 2.48 Å. At a charge of 0, with one unpaired electron and 76% of the atoms' spin on one Ge and two O, it has 6 O at 2.16 to 2.60 Å.", "The defect's own relaxation in DD-RSH-CAM gained 0.10 eV at +1 and 0.10 eV at 0. With self-interaction taken out, the study in r²SCAN traps an electron 0.35 eV from the conduction-band bottom, at a charge of 0. Methods can differ by half an eV or more on such a carrier, even on one structure.", "At a charge of 0 the defect can capture a hole from the valence-band top, which frees 8.09 eV. The atoms then move, by 4.9 amu^½ Å in mass-weighted distance, and give 2.31 eV to phonons, so the emission peaks at 5.78 eV. Of that relaxation, 0.26 eV is the correction for the cell's size, mostly for the ions' polarisation beyond it. The motion and its forces are only those within the cell. By the forces that set off that motion, the phonons' mean energy is 63 meV, and so the Huang–Rhys factor is 37. That makes the band 0.90 eV wide at half its height in the cold, and 0.98 eV at 300 K. The two states' parabolas cross 3.6 eV up, which is the classical barrier to capture without light. Any error in DD-RSH-CAM's gap passes into these energies. Stiff modes rule the phonons' mean energy, so the Huang–Rhys factor is a lower bound. This hybrid's light, as it's calculated here, wasn't checked against measurement.", "In our tests on oxides of Zn, Cd or main-group metals, DD-RSH-CAM's gap was usually wider than the measured one, in nine of them by 0.7 eV on average. So this gap may be too wide, and levels may lie nearer one edge or both than is given."]}, "run_times": ["HSE06 single point, with a search for lower states, in our DFT code (72 atoms): 577 s on 8 vCPUs (Intel Xeon).", "HSE06 relaxation, with a search for lower states, in our DFT code, 3 runs (72 to 73 atoms): 242 to 912 s each on 8 vCPUs (AMD EPYC, Intel Xeon).", "HSE06 band edges of the host in our DFT code (9 atoms): 13 s on 16 vCPUs (AMD EPYC).", "HSE06 relaxation of the host's own cell in our DFT code (9 atoms): 27 s on 8 vCPUs (AMD EPYC).", "HSE06 band edges of the host in our DFT code (9 atoms): 71 s on 8 vCPUs (Intel Xeon).", "DD-RSH-CAM single point, with a search for lower states, in our DFT code, 2 runs (72 to 73 atoms): 185 to 1,303 s each on 8 vCPUs (AMD EPYC, Intel Xeon).", "DD-RSH-CAM relaxation, with a search for lower states, in our DFT code, 3 runs (72 to 73 atoms): 369 to 2,095 s each on 8 vCPUs (AMD EPYC, Intel Xeon).", "DD-RSH-CAM band edges of the host in our DFT code (9 atoms): 24 s on 16 vCPUs (AMD EPYC).", "DD-RSH-CAM relaxation of the host's own cell in our DFT code (9 atoms): 123 s on 8 vCPUs (Intel Xeon).", "DD-RSH-CAM band edges of the host in our DFT code (9 atoms): 52 s on 8 vCPUs (Intel Xeon).", "HSE06 single point of a reference in our DFT code (1 atoms): 18 s on 8 vCPUs (AMD EPYC).", "r²SCAN single point, with a search for lower states, in our DFT code, 3 runs (72 to 73 atoms): 72 to 119 s each on 8 vCPUs (Intel Xeon).", "r²SCAN single point of a reference in our DFT code (1 atoms): 4 s on 8 vCPUs (AMD EPYC)."]}